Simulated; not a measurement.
{"formula": "Ru5PtAl6", "space_group": "Immm", "property": "Bader charges", "method": {"name": "r²SCAN, with Bader's analysis of the density", "program": "our DFT code", "known_error": "In our tests on over 100 crystals, our DFT code's and VASP's mean charges of an element differed by 0.01 e in the median, and by about 0.3 e at most, in perchlorates, where our DFT code's match a calculation with all the electrons."}, "notes": ["Sites are numbered by element in the order of the structure's list, and are given only where an element's atoms differ by 0.05 e or more.", "A Bader charge is not an oxidation state: in a salt it's usually smaller, and in an alloy it also counts how the atoms share the space.", "Our own script averages the atoms' charges, and gives any maximum of the density on a bond between two like atoms of a non-metal or metalloid to those atoms.", "Electrons between the atoms, as in an electride, count as an atom's unless the density has a maximum there.", "The values leave out spin–orbit coupling."], "structure": {"cell": {"a": 4.226, "b": 5.981, "c": 12.669}, "sites": [["Ru", "2a", 0, 0, 0], ["Ru", "4i", 0, 0, 0.338], ["Ru", "4j", 0.5, 0, 0.1679], ["Pt", "2d", 0.5, 0, 0.5], ["Al", "4h", 0, 0.2613, 0.5], ["Al", "8l", 0, 0.2442, 0.1702]], "relaxed_in": "r²SCAN", "starting_structure": "a calculated one from the Alexandria database"}, "values": {"mean_charges_e": {"Ru": -2.08, "Pt": -2.22, "Al": 2.1}, "charges_of_unlike_sites_e": {"Ru1": -2.0, "Ru2": -1.91, "Ru3": -2.28}, "mean_basin_volumes_Å3": {"Ru": 21.6, "Pt": 23.1, "Al": 4.8}}, "ground_state": {"method": "r²SCAN", "program": "our DFT code", "energy_above_hull_meV_per_atom": 4, "magnetic_order": "none"}, "run_times": {"this_property": ["Our DFT code, r²SCAN single point with Bader charges (12 atoms, 540 k-points): 34 s on 4 vCPUs (AMD EPYC)."]}}